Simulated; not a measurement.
{"formula": "Sr2CoMoO6", "space_group": "Fm-3m", "property": "magnetic ordering temperature, exchange couplings and magnons", "method": {"name": "r²SCAN+U (U = 2.3 eV on Co and 2.7 eV on Mo) fit to collinear orders' energies, with a classical Monte Carlo", "program": "The DFT code and UppASD 6.0.2", "known_error": "On oxides and fluorides with a U it was mostly too low, and came within a quarter of the measured ordering temperature for 7 of 9 in our first test but only 1 of 11 in a second, where it gave 0.1 to 2 times the measured one, and it was far too high for a ferromagnetic iodide."}, "notes": ["The couplings are from the energies of collinear orders, with the relaxed crystal held. 10 runs were made, in cells of up to 40 atoms. The k-meshes have 16 to 32 points.", "The magnons are from linear spin-wave theory without anisotropy.", "The Curie–Weiss temperature is much rougher than an ordering temperature, and can have the wrong sign where couplings compete.", "A coupling's neighbours are the number of such pairs that an atom of its first site has, on average.", "With the same couplings, quantum spins S would have mean-field and Curie–Weiss temperatures (S + 1)/S times as large as these classical ones.", "With a U the couplings and magnons may still be too strong. Classical spins order too low, which can hide that in the temperature.", "The remaining notes are on the crystal's structure and ground state.", "In our tests on oxides, the gap in r²SCAN with a U missed measured ones by 0.5 eV on average, and was about as often too wide as too narrow.", "r²SCAN+U can choose the wrong magnetic order, or give one to a crystal that really has none."], "caution": "The crystal's structure or ground state is in some doubt; see the notes after the results.", "structure": {"cell": {"a": 7.918}, "sites": [["Sr", "8c", 0.25, 0.25, 0.25], ["Co", "4a", 0, 0, 0], ["Mo", "4b", 0.5, 0.5, 0.5], ["O", "24e", 0.259, 0, 0]], "relaxed_in": "r²SCAN+U (U = 2.3 eV on Co and 2.7 eV on Mo)", "starting_structure": "a calculated one from the Materials Project"}, "values": {"neel_temperature_K": 37, "mean_field_temperature_K": 50, "curie_weiss_temperature_K": -58, "model_keeps_the_order": true, "magnon_bandwidth_meV": 9.2, "fastest_magnon_speed_km_per_s": 6.4, "mean_spins_with_what_they_induce_μB": {"Co": 3.0}, "chief_couplings": [{"pair": "Co–Co", "distance_Å": 5.6, "neighbours": 12, "spins": "half opposed", "J_meV": -0.17}, {"pair": "Co–Co", "distance_Å": 7.92, "neighbours": 6, "spins": "opposed", "J_meV": -2.14}]}, "measured": ["Measured on Sr2CoMoO6 (B-site ordered perovskite, I4/m): Néel temperature 34 K."], "ground_state": {"method": "r²SCAN+U", "program": "dft", "energy_above_hull_meV_per_atom": 9, "magnetic_order": "antiferromagnetic"}, "notes_on_the_results": {"notes": ["They are fitted to E = −Σ J e·e over pairs of unit vectors, so a positive J favours parallel spins. There are 3 couplings, out to 7.9 Å, which take in those of longer bonds. The fit misses the energies by 0.08 meV per spin, where those energies span 14 meV per spin.", "All of one atom's couplings add up to: Co +12.9 meV. In such a sum each counts as positive where it favours this order. In the model, parallel spins lie 14 meV per spin above this order, with the structure held.", "In the model this order is stable against every small turn, so no spiral, canting or other order lies lower.", "The remaining notes are on the crystal's structure and ground state.", "The crystal lies 9 meV per atom above another structure of this formula, one from the Materials Project in space group I4/m."]}, "run_times": {"this_property": ["r²SCAN+U single point, 2 runs (20 atoms, 32 k-points, spin-polarised): 23 s each on 4 vCPUs (AMD EPYC).", "r²SCAN+U single point, 8 runs (40 atoms, 16 k-points, spin-polarised): 23 to 63 s each on 16 vCPUs (AMD EPYC), summing to 4.6 min.", "UppASD, classical Heisenberg Monte Carlo temperature scan with the model's ground state and spin waves (2 spins and 18 couplings per cell, supercells of some thousands of spins): 27 s on 16 vCPUs (AMD EPYC).", "Together these used 84 vCPU-minutes."]}}